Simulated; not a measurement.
{"molecule": "WOBr3", "what": "How tribromooxotungsten ionises, takes up an electron and breaks into ions, in the gas", "formula": "Br3OW", "about": "Each species is calculated as one molecule in vacuum, in its lowest form found. Molecules are chosen to fill series, and some have never been made.", "series": ["The ions of MOBr3, in the gas", "The ions of W(O)X3, in the gas", "The ions of WOBrₙ, in the gas", "Ions by the loss of O from MOBr3, in the gas", "Ions by the loss of O from W(O)X3, in the gas", "Ions by the loss of O from WOBrₙ, in the gas", "Ions by the loss of Br from MOBr3, in the gas", "Ions by the loss of X from W(O)X3, in the gas", "Ions by the loss of Br from WOBrₙ, in the gas"], "method": {"program": "PySCF 2.15.1, with density fitting. Our own code converges most of its orbitals, by direct minimisation, moves the atoms, and does some of its sums in a faster order.", "structures": "Relaxed in ωB97X-D3(BJ) and def2-TZVP (def2-SVP on C and H past 12 atoms), with core potentials beyond Kr, and with diffuse s and p functions for an anion. Differences of its forces gave the harmonic vibrations. Hirshfeld's charges and spins rest on spherical, spin-restricted Hartree–Fock atoms in their ground configurations, with fractional fillings.", "search": "A neutral's shapes, conformers and spins were searched with the learned potential OrbMol-v2, and then with DFT. Each ion was relaxed in its likely spins, first in def2-SVP, from the neutral's structure, from forms that the potential proposed and, with up to 8 atoms, from stretched and bent ones. It's the lowest form that any start reached, even if its bonds changed. Other isomers weren't searched for, and may lie lower.", "energies": "Differences of single points on those structures, with all electrons and scalar relativity (X2C), in x2c-TZVPPall with diffuse s, p and d functions (on H, x2c-TZVPall with a diffuse s). Each electronic state is the lowest found in ωB97X-D3(BJ), and the other methods start from it. Open shells are unrestricted, and so is a singlet where that was found to lower it. The main method is ωB97M-V, whose VV10 term is added after convergence, and B2GP-PLYP is a double hybrid. Each species has the spin that is lowest in ωB97M-V, unless all three other functionals put another lower. PBE0, and r²SCAN more so, tend to spread a hole or an extra electron too widely, which makes such ions too stable. An anion counts only if it holds its electron, in ωB97M-V and at its own structure, since the energy of one that doesn't depends on the basis.", "CCSD(T)": "On BHandHLYP's determinant of the same state, in x2c-QZVPPall with diffuse s to f functions (on H, x2c-TZVPPall with diffuse s and p). The empty orbitals are cut to the natural ones with fillings over about 10⁻⁴, and MP2 adds the rest. The valence is correlated, with the outer core of groups 1 to 12 and the filled d shell of groups 13 and 14. It isn't extrapolated to a complete basis.", "shared_terms": "Every method's value includes the same spin–orbit shift, from two-component X2C with Boettger's screening, in a split-valence basis, with 30% exact and 70% non-collinear Slater exchange, whose spin part is scaled where a transition metal's spin would otherwise change. In tests that scaling itself lowered a state by up to 0.14 eV (2% of an ionisation energy), and which states had it isn't recorded. The shift can also miss much of a degenerate level's lowering, which matters most in small radicals of heavy metals. Adiabatic values and thresholds are for 0 K, with the same unscaled zero-point energies. Vertical ones have none. An affinity is positive where the anion lies below the neutral.", "neutrals_whose_search_was_refined_in_PBE0-D3(BJ)_in_dft": ["WOBr3", "WBr3", "WOBr2"]}, "checks_against_measurements": ["On 24 measured vertical ionisation energies of transition metals' compounds (d⁰ and d¹⁰ halides and oxides, metallocenes and two carbonyls), ωB97M-V is off by a mean of 0.22 eV (2.3%), which passes the limit of 5% that was set beforehand, as do its trends. It had no case like this one, so this counts as unchecked.", "On 23 measured adiabatic ionisation energies of transition metals' compounds (small oxides, carbonyls, Cp compounds and three monofluorides), ωB97M-V is off by a mean of 0.22 eV (2.9%), which passes the limit of 5% that was set beforehand, as do its trends. It had no case like this one, so this counts as unchecked.", "On 36 measured adiabatic electron affinities of transition metals' compounds (mostly oxides and carbonyls, with only two halides), ωB97M-V is off by a mean of 0.20 eV (9.8%), which passes the limit of 12% that was set beforehand, as do its trends. It had no case like this one, so this counts as unchecked.", "On 14 measured vertical detachment energies (two thirds of them of metal halides' closed-shell anions), ωB97M-V is off by a mean of 0.13 eV (2.7%), but that is too few to judge. It gave no value for 1 more. Its mean signed error is -2.0%, and its largest is 0.22 eV. Its differences between related molecules are 17% off, and 5 of the 5 that are clearly not zero have the right sign. The other methods' mean errors are PBE0-D3(BJ) 11.1% on 14, r²SCAN-D4 15.0% on 14, B2GP-PLYP-D3(BJ) 5.4% on 14, CCSD(T) 1.2% on 14.", "On 16 measured thresholds of dissociative ionisation (of halomethanes, three hydrides and three carbonyls), ωB97M-V is off by a mean of 0.25 eV (2.1%), which passes the limit of 3% that was set beforehand, as do its trends. It had no case like this one, so this counts as unchecked.", "Vertical affinities and the other thresholds have no check of their own."], "check_of_the_search": "120 of these molecules, of up to 25 atoms, were drawn at random and calculated again from other starts, with twice the search. Of 63 main-group ones, 59 kept their ionisation energies and adiabatic affinity within 0.05 eV (about 0.5% of an ionisation energy), and in 1 a value changed by over 0.2 eV or only one search found the ion. Of 57 with a transition metal, 54 kept their ionisation energies and adiabatic affinity within 0.05 eV (about 0.5% of an ionisation energy), and in none a value changed by over 0.2 eV or only one search found the ion.", "check_in_a_second_code": "Psi4 1.11 repeated ωB97M-V's single points for 56 small molecules drawn at random, from its own first guess and with no search for the electronic state. Of 99 adiabatic ionisation energies and affinities, 88 agree within 0.02 eV (about 0.2% of an ionisation energy, or 1% of an affinity), and 9 differ by over 0.1 eV. In 8 of those Psi4's total energies are the higher, as they would be if it stopped in a higher state. The median difference is 0.3 meV. ", "doubts": ["Some of these results are doubtful; see the notes after them."], "ionisation": {"vertical_ionisation_energy": {"eV": {"ωB97M-V": 8.32, "PBE0-D3(BJ)": 8.08, "r²SCAN-D4": 7.87, "B2GP-PLYP-D3(BJ)": 7.8, "CCSD(T)": 8.0}, "agreement": "They agree on its sign, and span 0.52 eV (6% of ωB97M-V's).", "of_which_eV": {"spin–orbit": 0.03}}, "adiabatic_ionisation_energy": {"eV": {"ωB97M-V": 7.96, "PBE0-D3(BJ)": 7.74, "r²SCAN-D4": 7.56, "B2GP-PLYP-D3(BJ)": 7.54, "CCSD(T)": 7.75}, "agreement": "They agree on its sign, and span 0.42 eV (5% of ωB97M-V's).", "of_which_eV": {"zero-point": 0.02, "spin–orbit": 0.01}}, "the_ion's_relaxation_from_the_neutral's_structure_in_ωB97M-V_eV": -0.38, "the_orbital_that_is_emptied_in_ωB97M-V": {"percent_on": {"W 5d": 60, "Br 4p": 34}, "rms_radius_Å": 1.8, "without_that_electron_it_is_a": "singlet"}}, "attachment": {"vertical_electron_affinity": {"eV": {"ωB97M-V": 2.34, "PBE0-D3(BJ)": 2.18, "r²SCAN-D4": 2.0, "B2GP-PLYP-D3(BJ)": 2.0, "CCSD(T)": 2.15}, "agreement": "They agree on its sign, and span 0.34 eV (15% of ωB97M-V's).", "of_which_eV": {"spin–orbit": 0.0}}, "adiabatic_electron_affinity": {"eV": {"ωB97M-V": 2.7, "PBE0-D3(BJ)": 2.49, "r²SCAN-D4": 2.31, "B2GP-PLYP-D3(BJ)": 2.36, "CCSD(T)": 2.55}, "agreement": "They agree on its sign, and span 0.39 eV (14% of ωB97M-V's).", "of_which_eV": {"zero-point": 0.02, "spin–orbit": -0.02}}, "anion's_vertical_detachment_energy": {"eV": {"ωB97M-V": 2.98, "PBE0-D3(BJ)": 2.76, "r²SCAN-D4": 2.53, "B2GP-PLYP-D3(BJ)": 2.58, "CCSD(T)": 2.74}, "agreement": "They agree on its sign, and span 0.45 eV (15% of ωB97M-V's).", "of_which_eV": {"spin–orbit": -0.11}}, "the_ion's_relaxation_from_the_neutral's_structure_in_ωB97M-V_eV": -0.37, "the_extra_electron's_orbital_in_the_relaxed_anion_in_ωB97M-V": {"percent_on": {"W 5d": 67, "Br 4p": 25}, "rms_radius_Å": 1.8, "without_that_electron_it_is_a": "doublet"}}, "breaking": {"a_threshold_is": "The least energy that an electron has to bring, for two parts at rest in their lowest forms. An ion can appear later than that, since no barrier or rate of breaking is calculated, and attachment happens only at the molecule's resonances, which aren't calculated either. A negative threshold means that the step gives out energy. To break a bond into neutrals or an ion pair, an electron usually has to excite the molecule first, which can take several eV more than the energy given. Only the breaks that are listed were calculated, and another, such as one within a ligand or the loss of H2 or HX, may need less.", "breaks": [{"parts": [{"species": "WBr3", "name": "tungsten tribromide", "spins": {"WBr3": "quartet", "WBr3⁺": "triplet", "WBr3⁻": "quintet"}, "in_ωB97M-V_eV": {"adiabatic ionisation energy": 8.1, "adiabatic electron affinity": 2.11}}, {"species": "O", "name": "oxygen atom", "spins": {"O": "triplet", "O⁺": "quartet", "O⁻": "doublet"}, "in_ωB97M-V_eV": {"adiabatic ionisation energy": 13.79, "adiabatic electron affinity": 1.47}}], "thresholds": [{"bond dissociation energy at 0 K": "WOBr3 → WBr3 + O", "eV": {"ωB97M-V": 6.9, "PBE0-D3(BJ)": 6.88, "r²SCAN-D4": 7.29, "B2GP-PLYP-D3(BJ)": 7.36, "CCSD(T)": 7.1}, "agreement": "They agree on its sign, and span 0.48 eV (7% of ωB97M-V's).", "of_which_eV": {"zero-point": -0.09, "spin–orbit": 0.07}}, {"dissociative ionisation": "e⁻ + WOBr3 → WBr3⁺ + O + 2 e⁻", "eV": {"ωB97M-V": 14.99, "PBE0-D3(BJ)": 14.84, "r²SCAN-D4": 15.08, "B2GP-PLYP-D3(BJ)": 15.17, "CCSD(T)": 15.08}, "agreement": "They agree on its sign, and span 0.33 eV (2% of ωB97M-V's).", "of_which_eV": {"zero-point": -0.09, "spin–orbit": -0.05}, "dissociation_energy_of_WOBr3⁺_into_these_in_ωB97M-V_eV": 7.04}, {"dissociative ionisation": "e⁻ + WOBr3 → WBr3 + O⁺ + 2 e⁻", "eV": {"ωB97M-V": 20.68, "PBE0-D3(BJ)": 20.71, "r²SCAN-D4": 20.97, "B2GP-PLYP-D3(BJ)": 21.0, "CCSD(T)": 20.61}, "agreement": "They agree on its sign, and span 0.39 eV (2% of ωB97M-V's).", "of_which_eV": {"zero-point": -0.09, "spin–orbit": 0.07}, "dissociation_energy_of_WOBr3⁺_into_these_in_ωB97M-V_eV": 12.73}, {"dissociative attachment": "e⁻ + WOBr3 → WBr3⁻ + O", "eV": {"ωB97M-V": 4.78, "PBE0-D3(BJ)": 4.86, "r²SCAN-D4": 5.33, "B2GP-PLYP-D3(BJ)": 5.41, "CCSD(T)": 5.0}, "agreement": "They agree on its sign, and span 0.63 eV (13% of ωB97M-V's).", "of_which_eV": {"zero-point": -0.1, "spin–orbit": 0.09}, "dissociation_energy_of_WOBr3⁻_into_these_in_ωB97M-V_eV": 7.49}, {"dissociative attachment": "e⁻ + WOBr3 → WBr3 + O⁻", "eV": {"ωB97M-V": 5.43, "PBE0-D3(BJ)": 5.52, "r²SCAN-D4": 5.8, "B2GP-PLYP-D3(BJ)": 5.98, "CCSD(T)": 5.71}, "agreement": "They agree on its sign, and span 0.55 eV (10% of ωB97M-V's).", "of_which_eV": {"zero-point": -0.09, "spin–orbit": 0.07}, "dissociation_energy_of_WOBr3⁻_into_these_in_ωB97M-V_eV": 8.13}, {"ion pair": "e⁻ + WOBr3 → WBr3⁺ + O⁻ + e⁻", "eV": {"ωB97M-V": 13.53, "PBE0-D3(BJ)": 13.47, "r²SCAN-D4": 13.59, "B2GP-PLYP-D3(BJ)": 13.8, "CCSD(T)": 13.69}, "agreement": "They agree on its sign, and span 0.33 eV (2% of ωB97M-V's).", "of_which_eV": {"zero-point": -0.09, "spin–orbit": -0.05}}]}, {"parts": [{"species": "WOBr2", "name": "dibromooxotungsten", "spins": {"WOBr2": "triplet", "WOBr2⁺": "doublet", "WOBr2⁻": "doublet"}, "in_ωB97M-V_eV": {"adiabatic ionisation energy": 8.62, "adiabatic electron affinity": 2.07}}, {"species": "Br", "name": "bromine atom", "spins": {"Br": "doublet", "Br⁺": "triplet", "Br⁻": "singlet"}, "in_ωB97M-V_eV": {"adiabatic ionisation energy": 11.71, "adiabatic electron affinity": 3.23}}], "thresholds": [{"bond dissociation energy at 0 K": "WOBr3 → WOBr2 + Br", "eV": {"ωB97M-V": 3.05, "PBE0-D3(BJ)": 3.21, "r²SCAN-D4": 3.35, "B2GP-PLYP-D3(BJ)": 3.37, "CCSD(T)": 3.12}, "agreement": "They agree on its sign, and span 0.32 eV (10% of ωB97M-V's).", "of_which_eV": {"zero-point": -0.03, "spin–orbit": -0.13}}, {"dissociative ionisation": "e⁻ + WOBr3 → WOBr2⁺ + Br + 2 e⁻", "eV": {"ωB97M-V": 11.67, "PBE0-D3(BJ)": 11.7, "r²SCAN-D4": 11.67, "B2GP-PLYP-D3(BJ)": 11.68, "CCSD(T)": 11.6}, "agreement": "They agree on its sign, and span 0.10 eV (1% of ωB97M-V's).", "of_which_eV": {"zero-point": -0.02, "spin–orbit": -0.13}, "dissociation_energy_of_WOBr3⁺_into_these_in_ωB97M-V_eV": 3.71}, {"dissociative ionisation": "e⁻ + WOBr3 → WOBr2 + Br⁺ + 2 e⁻", "eV": {"ωB97M-V": 14.76, "PBE0-D3(BJ)": 14.96, "r²SCAN-D4": 15.17, "B2GP-PLYP-D3(BJ)": 15.04, "CCSD(T)": 14.8}, "agreement": "They agree on its sign, and span 0.41 eV (3% of ωB97M-V's).", "of_which_eV": {"zero-point": -0.03, "spin–orbit": -0.18}, "dissociation_energy_of_WOBr3⁺_into_these_in_ωB97M-V_eV": 6.8}, {"dissociative attachment": "e⁻ + WOBr3 → WOBr2⁻ + Br", "eV": {"ωB97M-V": 0.98, "PBE0-D3(BJ)": 1.33, "r²SCAN-D4": 1.5, "B2GP-PLYP-D3(BJ)": 1.36, "CCSD(T)": 1.03}, "agreement": "They agree on its sign, and span 0.52 eV (53% of ωB97M-V's).", "of_which_eV": {"zero-point": -0.04, "spin–orbit": -0.12}, "dissociation_energy_of_WOBr3⁻_into_these_in_ωB97M-V_eV": 3.68}, {"dissociative attachment": "e⁻ + WOBr3 → WOBr2 + Br⁻", "eV": {"ωB97M-V": -0.19, "PBE0-D3(BJ)": -0.05, "r²SCAN-D4": 0.03, "B2GP-PLYP-D3(BJ)": 0.14, "CCSD(T)": -0.14}, "agreement": "They disagree on its sign, and span 0.33 eV (174% of ωB97M-V's).", "of_which_eV": {"zero-point": -0.03, "spin–orbit": 0.02}, "dissociation_energy_of_WOBr3⁻_into_these_in_ωB97M-V_eV": 2.52}, {"ion pair": "e⁻ + WOBr3 → WOBr2⁺ + Br⁻ + e⁻", "eV": {"ωB97M-V": 8.44, "PBE0-D3(BJ)": 8.44, "r²SCAN-D4": 8.35, "B2GP-PLYP-D3(BJ)": 8.45, "CCSD(T)": 8.34}, "agreement": "They agree on its sign, and span 0.11 eV (1% of ωB97M-V's).", "of_which_eV": {"zero-point": -0.02, "spin–orbit": 0.02}}]}], "notes": ["In ωB97M-V the lowest dissociative ionisation here is e⁻ + WOBr3 → WOBr2⁺ + Br + 2 e⁻, at 11.67 eV. It's the lowest in the other methods too.", "In ωB97M-V the lowest dissociative attachment here is e⁻ + WOBr3 → WOBr2 + Br⁻, at -0.19 eV. It's the lowest in the other methods too."]}, "structures": [{"species": "WOBr3", "spin": "doublet", "⟨S²⟩_in_ωB97M-V": 0.76, "in_ωB97X-D3(BJ)": {"parts": [{"part": "W", "count": 1, "Hirshfeld_charge_e": 0.54, "Hirshfeld_spin": 0.75}, {"part": "O", "count": 1, "distances_Å": {"W–O": 1.67}, "Hirshfeld_charge_e": -0.27, "Hirshfeld_spin": -0.01}, {"part": "Br", "count": 2, "distances_Å": {"W–Br": 2.397}, "Hirshfeld_charge_e": -0.1, "Hirshfeld_spin": 0.11}, {"part": "Br", "count": 1, "distances_Å": {"W–Br": 2.391}, "Hirshfeld_charge_e": -0.07, "Hirshfeld_spin": 0.04}], "angles_degrees": {"Br–W–Br": [98, 112], "Br–W–O": [108, 117]}, "zero_point_energy_eV": 0.155, "harmonic_wavenumbers_cm⁻¹": "41 65 90 126 205 273 291 320 1088", "atoms_Å": "W 0.000 0.000 0.000; O 0.222 -1.487 -0.727; Br -2.361 0.346 0.236; Br 0.426 1.682 -1.655; Br 1.188 0.406 2.035"}}, {"species": "WOBr3⁺", "spin": "singlet", "spins_relaxed": ["singlet", "triplet"], "starts_relaxed": {"by the learned potential": 26, "by DFT": 10}, "in_ωB97X-D3(BJ)": {"parts": [{"part": "W", "count": 1, "Hirshfeld_charge_e": 0.7}, {"part": "O", "count": 1, "distances_Å": {"W–O": 1.655}, "Hirshfeld_charge_e": -0.17}, {"part": "Br", "count": 3, "distances_Å": {"W–Br": 2.319}, "Hirshfeld_charge_e": 0.16}], "angles_degrees": {"Br–W–Br": [111], "Br–W–O": [107, 108]}, "zero_point_energy_eV": 0.179, "harmonic_wavenumbers_cm⁻¹": "84 85 101 231 232 307 356 356 1130", "atoms_Å": "W 0.000 0.000 0.000; O 0.340 -1.515 -0.574; Br -2.289 0.115 0.355; Br 0.683 1.528 -1.606; Br 1.176 0.276 1.980"}}, {"species": "WOBr3⁻", "spin": "triplet", "⟨S²⟩_in_ωB97M-V": 2.01, "spins_relaxed": ["singlet", "triplet"], "electronic_energies_of_other_low_spins_over_this_one_eV": {"singlet": {"ωB97M-V": 0.29, "PBE0-D3(BJ)": 0.27, "r²SCAN-D4": 0.17, "B2GP-PLYP-D3(BJ)": 0.26, "note": "This is a mixture of spins (⟨S²⟩ is 0.99 in ωB97M-V), so the pure singlet's gap may differ much. It's probably about twice as large."}}, "starts_relaxed": {"by the learned potential": 44, "by DFT": 19}, "in_ωB97X-D3(BJ)": {"parts": [{"part": "W", "count": 1, "Hirshfeld_charge_e": 0.33, "Hirshfeld_spin": 1.6}, {"part": "O", "count": 1, "distances_Å": {"W–O": 1.697}, "Hirshfeld_charge_e": -0.39, "Hirshfeld_spin": 0.0}, {"part": "Br", "count": 3, "distances_Å": {"W–Br": 2.495}, "Hirshfeld_charge_e": -0.32, "Hirshfeld_spin": 0.13}], "angles_degrees": {"Br–W–Br": [104, 105], "Br–W–O": [114]}, "zero_point_energy_eV": 0.138, "harmonic_wavenumbers_cm⁻¹": "28 28 77 172 172 228 254 255 1010", "atoms_Å": "W 0.000 0.000 0.000; O 0.332 -1.557 -0.587; Br -2.409 0.411 0.501; Br 0.627 1.842 -1.563; Br 1.186 0.569 2.120"}}], "notes_on_the_results": {"doubts": ["CCSD(T) is unsure, since its triples move it by 0.82 eV for e⁻ + WOBr3 → WBr3⁻ + O (and over 0.6 eV for 2 more thresholds).", "The singlet of WBr3⁺ lies too close to its triplet to be sure of its spin.", "The singlet of WOBr2 lies too close to its triplet to be sure of its spin."]}, "run_times": ["ωB97X-D3(BJ) relaxations of a neutral species, with its vibrations, and its single points in four functionals and with spin–orbit coupling, and its ions at that structure, its Hartree–Fock orbitals and its dipole in small fields, in PySCF, 3 runs (4 to 5 atoms): 735 to 1,748 s each on 8 vCPUs (AMD EPYC, Intel Xeon).", "CCSD(T) in a quadruple-zeta basis, in PySCF, 18 runs (4 to 5 atoms): 351 to 2,653 s each on 16 vCPUs (AMD EPYC, Intel Xeon).", "search over the ions' shapes, conformers and spins, with the learned potential OrbMol-v2, 3 runs (4 to 5 atoms): 26 to 32 s each on 4 vCPUs (AMD EPYC).", "ωB97X-D3(BJ) relaxations of a cation, with its vibrations, and its single points in four functionals and with spin–orbit coupling, in PySCF, 3 runs (4 to 5 atoms): 776 to 2,468 s each on 8 vCPUs (AMD EPYC).", "ωB97X-D3(BJ) relaxations of an anion, with its vibrations, and its single points in four functionals and with spin–orbit coupling, in PySCF, 3 runs (4 to 5 atoms): 1,510 to 2,354 s each on 8 vCPUs (AMD EPYC).", "ωB97X-D3(BJ) relaxations of a neutral species, with its vibrations, and its single points in four functionals and with spin–orbit coupling, and its ions at that structure, its Hartree–Fock orbitals and its dipole in small fields, in PySCF, 2 runs (1 atoms): 18 to 36 s each on 4 vCPUs (AMD EPYC).", "CCSD(T) in a quadruple-zeta basis, in PySCF, 6 runs (1 atoms): 5 to 16 s each on 4 vCPUs (AMD EPYC).", "ωB97X-D3(BJ) relaxations of a cation, with its vibrations, and its single points in four functionals and with spin–orbit coupling, in PySCF, 2 runs (1 atoms): 7 to 17 s each on 4 vCPUs (AMD EPYC).", "ωB97X-D3(BJ) relaxations of an anion, with its vibrations, and its single points in four functionals and with spin–orbit coupling, in PySCF, 2 runs (1 atoms): 10 to 22 s each on 4 vCPUs (AMD EPYC)."]}